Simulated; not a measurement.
{"formula": "Sc3GaS6", "space_group": "Cmc2_1", "property": "band gap", "method": {"name": "HSE06, without phonons or spin–orbit coupling, but for the values that name the coupling", "program": "dft", "known_error": "In our tests on 150 semiconductors to which it gave 1 to 4 eV, HSE06 missed the measured gap by 0.3 eV on average, and was up to about 1 eV too narrow in ionic ones."}, "notes": ["Coordinates of k are in the reciprocal axes of the conventional cell."], "structure": {"cell": {"a": 10.172, "b": 12.707, "c": 6.168}, "sites": [["Sc", "4a", 0, 0.0947, 0], ["Sc", "8b", 0.185, 0.4024, 0.0979], ["Ga", "4a", 0, 0.2957, 0.6268], ["S", "4a", 0, 0.2833, 0.2634], ["S", "4a", 0, 0.4599, 0.7831], ["S", "8b", 0.1636, 0.0345, 0.2971], ["S", "8b", 0.1691, 0.2259, 0.819]], "relaxed_in": "r²SCAN", "starting_structure": "a calculated one from the Alexandria database"}, "values": {"band_gap_eV": 2.55, "gap_type": "direct", "valence_top_at": "zone-boundary point k = (0, 1, 0)", "conduction_bottom_at": "zone-boundary point k = (0, 1, 0)", "least_direct_gap_eV": 2.55, "band_gap_with_spin_orbit_eV": 2.55}, "ground_state": {"method": "r²SCAN", "program": "dft", "energy_above_hull_meV_per_atom": 75, "band_gap_eV": 1.86, "magnetic_order": "none"}, "notes_on_the_results": {"notes": ["Spin–orbit coupling doesn't change the gap in r²SCAN on this structure, and so is taken not to change HSE06's."]}, "run_times": {"this_property": ["HSE06 single point with band energies (20 atoms, 36 k-points, bands at 7 k-points): 87 s on 16 vCPUs (AMD EPYC).", "r²SCAN+SOC single point with band energies (20 atoms, 24 k-points, with a search for the band edges over many further k-points): 79 s on 16 vCPUs (AMD EPYC).", "Together these used 44 vCPU-minutes.", "Of these, the runs added for a study of the band edges with spin–orbit coupling (methods run: r²SCAN+SOC) used 21 vCPU-minutes.", "A calculation may also rest on runs that weren't added for it."]}}